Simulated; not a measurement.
{"formula": "La2PtGa", "space_group": "P2_1/m", "property": "Bader charges", "method": {"name": "r²SCAN, with Bader's analysis of the density", "program": "our DFT code", "known_error": "In our tests on over 100 crystals, our DFT code's and VASP's mean charges of an element differed by 0.01 e in the median, and by about 0.3 e at most, in perchlorates, where our DFT code's match a calculation with all the electrons."}, "notes": ["A Bader charge is not an oxidation state: in a salt it's usually smaller, and in an alloy it also counts how the atoms share the space.", "Our own script averages the atoms' charges, and gives any maximum of the density on a bond between two like atoms of a non-metal or metalloid to those atoms.", "Electrons between the atoms, as in an electride, count as an atom's unless the density has a maximum there.", "The values leave out spin–orbit coupling."], "values": {"mean_charges_e": {"La": 1.38, "Pt": -1.77, "Ga": -0.99}, "mean_basin_volumes_Å3": {"La": 24.3, "Pt": 31.1, "Ga": 27.6}}, "structure": {"cell": {"a": 6.139, "b": 4.42, "c": 8.486, "beta": 111.26}, "sites": [["La", "2e", 0.1827, 0.25, 0.4117], ["La", "2e", 0.7185, 0.25, 0.9447], ["Pt", "2e", 0.1382, 0.25, 0.7914], ["Ga", "2e", 0.6315, 0.25, 0.2925]], "relaxed_in": "r²SCAN", "starting_structure": "a calculated one from the Alexandria database"}, "ground_state": {"method": "r²SCAN", "program": "our DFT code", "energy_above_hull_meV_per_atom": 54, "magnetic_order": "none"}, "run_times": {"this_property": ["Our DFT code, r²SCAN single point with Bader charges (8 atoms, 420 k-points): 15 s on 16 vCPUs (AMD EPYC)."]}}